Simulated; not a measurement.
{"formula": "ScNb2O6", "space_group": "P2_1/c", "property": "vacancy", "of": {"defect": "O vacancy", "site": ["O", "4e", 0.4377, 0.1971, 0.6391], "charge": 0}, "method": {"name": "r²SCAN supercell, relaxed in a fixed cell", "program": "dft", "known_error": "In 25 pure metals the vacancy's energy was 0.3 eV from the measured one on average and up to 1.1 eV off, and O's in twelve oxides 0.8 eV and up to 1.9; no alloy or metallic compound was checked, and of magnetic compounds only two oxides, whose O vacancies were 0.3 and 0.9 eV too high."}, "notes": ["It is in a ferromagnetic supercell of 72 atoms that repeats every 9.5 Å.", "In the compound the chemical potential of O is at most its element's, and wherever it is lower, the vacancy costs less by as much.", "An element's sites are numbered in the order in which the structure lists them.", "The remaining notes are on the crystal's structure and ground state.", "Without a U, r²SCAN can turn an insulating oxide or halide with moments into a metal.", "r²SCAN can give a metal moments that are too large, or that the real one lacks, and can choose the wrong order."], "caution": "Some of these results are doubtful; see the notes after them.", "values": {"formation_energy_with_its_atom_put_in_its_element_eV": 5.47, "the_same_with_no_atom_moved_eV": 6.57, "element_as": "O₂ molecules", "change_of_net_moment_muB": null}, "structure": {"cell": {"a": 7.879, "b": 4.77, "c": 5.701, "beta": 94.07}, "sites": [["Sc", "2a", 0, 0, 0], ["Nb", "4e", 0.3274, 0.0049, 0.3434], ["O", "4e", 0.1099, 0.1883, 0.3058], ["O", "4e", 0.244, 0.7057, 0.5552], ["O", "4e", 0.4377, 0.1971, 0.6391]], "relaxed_in": "r²SCAN", "starting_structure": "a calculated one from the Open Quantum Materials Database"}, "ground_state": {"method": "r²SCAN", "program": "dft", "energy_above_hull_meV_per_atom": 46, "magnetic_order": "ferromagnetic", "kind_of_order_is_decided_in_this_method": false}, "notes_on_the_results": {"notes": ["Of the sites that DFT relaxed, the cheapest is O3.", "Relaxing moves the nearest atoms: 3 Nb by 0.22 to 0.34 Å inwards. The distances that shorten by 0.4 Å or more, to under 3.6 Å, are 1 Nb–Nb from 3.15 to 2.63 Å and 4 Nb–Nb from 3.81 to 3.34 Å.", "It changes the crystal's net moment by −5.81 μB. The supercell loses most of its net moment, so a lone defect's effect on the moment may be very different.", "The vacancy is set against the supercell relaxed without it, which lies 0.05 eV under the undistorted crystal. A learned potential (PET-OMat) gave DFT its first guesses, and found no other low minimum by pushing the atoms around this vacancy. DFT also started from the undistorted crystal, and that gave the form that counts. Also relaxed: O2, 0.20 eV higher (its largest move is Nb's 0.49 Å and its shortest new contact is Nb–Nb at 2.80 Å); O3 from its first guess, 0.33 eV higher (its largest move is Nb's 0.43 Å and its shortest new contact is Nb–Nb at 3.09 Å); O1, 0.78 eV higher (its largest move is Nb's 0.26 Å). That comparison is only on the relaxation's coarser k-points.", "The remaining notes are on the crystal's structure and ground state.", "The magnetic order is undecided, since the lowest states are too close to rank with confidence."]}, "run_times": {"this_property": ["The learned potential PET-OMat, relaxations of a supercell with a vacancy (71 atoms, 3 defect positions): 75 s on 16 vCPUs (AMD EPYC).", "r²SCAN relaxation in a fixed cell, 6 runs (24 k-points, spin-polarised): from 4.0 min (71 atoms, 9 steps) to 16 min (71 atoms, 22 steps) on 16 vCPUs (AMD EPYC), summing to 43 min.", "r²SCAN single point, 10 runs (spin-polarised): from 12 s (18 atoms, 96 k-points) to 24 min (71 atoms, 180 k-points) on 16 vCPUs (AMD EPYC), summing to 46 min.", "Together these used 24 vCPU-hours.", "Its runs, timed or not, include those on the perfect crystal, but not any shared ones behind its element's energy."]}}